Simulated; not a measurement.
{"formula": "Ca2YHfSb4", "space_group": "P2/m", "property": "optical response and colour of a metal", "method": {"name": "r²SCAN+rVV10", "program": "dft", "known_error": "In our tests on 21 metals, its reflectance near 633 nm missed the measured one by 4 percentage points in the median, but by 19 to 28 in copper, TiN and AuAl₂, and in an earlier test by 38 in VN."}, "notes": ["The spectrum is that of independent particles, without local fields or spin–orbit coupling. The free electrons' damping isn't calculated, but taken as 0.1 eV. The transitions between bands are smeared by 0.1 eV, and their lifetimes, which would smooth peaks and dips, are left out.", "A reflectance is a flat surface's at normal incidence, and the colour is that of its mirror reflection in daylight. They and ε are means over polarisations. The film is free-standing and has that mean ε, and the sunlight is AM1.5G. The sphere is far smaller than the wavelength, and a value for a range is a mean over photon energy. The dip is the lowest clear local minimum from 390 to 750 nm, and its place is only rough.", "The lowest plasmon is taken as the first energy at which ε₁ rises through zero with an ε₂ under 2, or under 5 if that zero is sharp. The strongest peak of energy loss can lie far higher. Over 8 eV ε₁ often grazes zero, so the plasmon can be many eV wide, and another zero could have counted. Its energy hasn't been tested against measurement."], "structure": {"cell": {"a": 7.459, "b": 4.281, "c": 7.704, "beta": 108.53}, "sites": [["Ca", "1a", 0, 0, 0], ["Ca", "1e", 0.5, 0.5, 0], ["Y", "1f", 0, 0.5, 0.5], ["Hf", "1g", 0.5, 0, 0.5], ["Sb", "2m", 0.2572, 0, 0.7339], ["Sb", "2n", 0.2695, 0.5, 0.273]], "relaxed_in": "r²SCAN+rVV10", "starting_structure": "a calculated one from the Alexandria database"}, "values": {"unscreened_plasma_energy_of_free_electrons_eV": 2.84, "least_unscreened_plasma_energy_over_polarisations_eV": 2.22, "polarisation_of_plasmon_and_onset": "in the direction in which the crystal conducts best", "lowest_plasmon_eV": 14.65, "interband_onset_eV": null, "reflectance_percent": {"450 nm": 27, "550 nm": 36, "633 nm": 43, "650 nm": 43}, "permittivity_at_633_nm": {"ε1": 1.2, "ε2": 11}, "dip_in_reflectance": {"wavelength_nm": 460, "reflectance_percent": 27}, "interband_ε2": {"0.5 eV": 16, "0.75 eV": 16, "1 eV": 14, "1.25 eV": 16, "1.5 eV": 13, "2 eV": 10, "3 eV": 6.2, "5 eV": 9.7}, "colour_CIELAB": {"L*": 67, "a*": 4, "b*": 13, "C*": 13}, "sunlight_absorbed_by_an_opaque_piece_percent": 59, "daylight_through_a_10_nm_film_percent": 47, "width_of_hyperbolic_range_eV": 0.0, "absorption_of_a_small_sphere_in_water_um2_per_um3": {"400 to 700 nm": 18, "700 to 1350 nm": 7.4}, "mean_interband_ε2_from_800_to_2500_nm": 15}, "ground_state": {"method": "r²SCAN+rVV10", "program": "dft", "energy_above_hull_meV_per_atom": 38, "magnetic_order": "none"}, "notes_on_the_results": {"notes": ["The free electrons' plasma energy is 2.84 eV (3.1 along b, 3.1 along a and 2.2 perpendicular to the ab plane). The plasmon is given for light polarised in the direction in which the crystal conducts best. That polarisation's ε₁ first rises through zero at 0.77 eV, but with an ε₂ of 20 that is too damped to count as a plasmon. The lowest zero that is sharp, or has little loss, is the plasmon at 14.65 eV.", "Up to 8 eV, the mean ε₂ of the transitions between bands has local peaks of 17 at 0.6 eV, 17 at 1.2 eV and 11 at 4.3 eV. For light polarised in the direction in which the crystal conducts best, the ε₂ of the transitions between bands is already over 1 at 0.3 eV, the lowest energy that is looked at, so no onset is given. A clear window, in which it stays under 1 just above the plasmon, is looked for only where the plasmon lies under 5 eV.", "At 633 nm, by axis, ε is −1.5 + 13i along a, −0.51 + 11i along b and 5.6 + 9.0i perpendicular to the ab plane. Depending on the polarisation, the reflectance runs from 34 to 49%, a contrast of 15 points.", "Between 0.5 and 5 eV, a small sphere of it in water absorbs with its most prominent peak at 2.30 eV, where its cross-section for each volume is 22 μm² per μm³ and ε is 0.42 + 6.8i for the polarisation that absorbs most. By 5 eV that cross-section has risen further, to 50. The sphere's plasmon needs ε₁ near −3.5 and a small ε₂.", "From 0.43 eV to 0.87 eV, ε₁ is negative for one polarisation and positive for another, and that is the widest of several such stretches. But to count as hyperbolic it has to be larger in size than ε₂ in both, and no such range is 0.05 eV wide. Within that stretch it comes nearest at 0.52 eV, where ε is −10 + 24i along b and 6.2 + 15i nearly perpendicular to the ab plane."]}, "run_times": {"this_property": ["r²SCAN+rVV10 single point with independent-particle optics (8 atoms, 250 k-points, 143 bands, k·p interpolation between the k-points): 41 s on 16 vCPUs (AMD EPYC)."]}}